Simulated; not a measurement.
{"formula": "CrRu3Ga2", "space_group": "P4/mmm", "property": "orbital make-up of the electronic states", "method": {"name": "r²SCAN, with Löwdin's projections of the states", "program": "our DFT code", "known_error": "In our tests on 61 crystals, our DFT code and VASP agreed within 0.05 eV on a centre and 1 point on a share nine times in ten, but another choice of orbitals often changes a share by 10 to 60% of itself, and typically moves a centre by 0.1 eV, or by 0.3 for an early metal's d and 0.7 for a metal's p."}, "notes": ["Our DFT code projects the states on free atoms' orbitals, made orthogonal by Löwdin's method, and our own script averages over energy, so counts and shares are approximate.", "A shell's centre is the mean energy of the middle 80% of its filled states, over all its element's atoms, and its marks are the means around their 10% and 90% points. Its count includes its share of the bonds, so a formally empty shell has one too.", "Energies are from the Fermi level, and states are counted down to −12 eV, or −17 for Cr 3d, Ga 4s and Ga 4p. A shell may have gaps between its marks, so its centre is a mean and needn't be a level. Weight in a distant band can pull a mark far out, and the centre too.", "Densities of states are of both spins, and are converged to about 5%, except beside narrow peaks and in dips. Those at the Fermi level are averaged over about 0.1 eV, so beside a steep edge they take in its tail.", "The rest of the states lies in shells that aren't named, such as most elements' outer s, or in no orbital, as between the atoms. Most metals' empty p shells aren't projected on, so their neighbours' counts and shares take in part of that weight.", "The remaining notes are on the crystal's structure and ground state.", "r²SCAN puts the magnetic metals Cr, Fe and Co too low in energy beside many of their compounds, so one that has been made can seem unstable, most of all where that element is among its competing phases.", "r²SCAN can give a metal moments that are too large, or that the real one lacks, and can choose the wrong order."], "values": {"filled_shells": {"Cr 3d": {"electrons_per_atom": 4.9, "centre_eV": -2.42, "lower_mark_eV": -4.5, "upper_mark_eV": -0.5}, "Ru 4d": {"electrons_per_atom": 7.4, "centre_eV": -2.48, "lower_mark_eV": -5.0, "upper_mark_eV": -0.6}, "Ga 4s": {"electrons_per_atom": 1.0, "centre_eV": -7.55, "lower_mark_eV": -9.7, "upper_mark_eV": -3.9}, "Ga 4p": {"electrons_per_atom": 2.1, "centre_eV": -4.04, "lower_mark_eV": -7.9, "upper_mark_eV": -1.2}}, "states_at_the_fermi_level_per_eV_per_atom": 0.6, "mean_states_per_eV_per_atom_in_ranges_from_the_fermi_level": {"−1.5 to 0 eV": 1.05, "−0.3 to 0 eV": 0.66, "0 to 0.3 eV": 0.65, "0 to 1.5 eV": 0.58}, "shares_at_the_fermi_level_percent": {"Ru 4d": 63, "Cr 3d": 25, "Ga 4p": 6, "Ga 4s": 1, "the rest": 5}, "states_at_the_fermi_level_per_eV_per_atom_of_its_element": {"Cr 3d": 0.92, "Ru 4d": 0.76, "Ga 4s": 0.021, "Ga 4p": 0.1}}, "structure": {"cell": {"a": 2.975, "c": 9.039}, "sites": [["Cr", "1a", 0, 0, 0], ["Ru", "1d", 0.5, 0.5, 0.5], ["Ru", "2h", 0.5, 0.5, 0.1644], ["Ga", "2g", 0, 0, 0.3348]], "relaxed_in": "r²SCAN", "starting_structure": "a calculated one from the Alexandria database"}, "ground_state": {"method": "r²SCAN", "program": "our DFT code", "energy_above_hull_meV_per_atom": 24, "magnetic_order": "ferromagnetic"}, "notes_on_the_results": {"notes": ["Within 1.5 eV of the Fermi level the density of states, per eV and atom and averaged over about 0.1 eV, is highest (1.33) at −1.00 eV. Within 1.5 eV of the Fermi level it is lowest (0.39) at +0.60 eV."]}, "run_times": {"this_property": ["Our DFT code, r²SCAN single point with density of states (6 atoms, 576 k-points, 3,872-point k-mesh for the density of states, spin-polarised): 27 s on 16 vCPUs (AMD EPYC)."]}}